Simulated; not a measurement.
{"formula": "V2CoRhGe2", "space_group": "Pm", "property": "magnetic ground state among collinear orders", "method": {"name": "r²SCAN", "program": "dft", "known_error": "On insulators without a U in our tests, it told rightly whether a magnet has a net moment or is an antiferromagnet in 124 of 135, missed measured ordered moments by 0.4 μB on average, and gave an order to 9 of 22 that really have none. Its competing phases and elements may have used any of our builds. Put on one zero, their energies agreed within 0.13 meV per atom in nine of ten, but about one magnetic run in fifty ended in another state."}, "notes": ["r²SCAN puts the magnetic metals Cr, Fe and Co too low in energy beside many of their compounds, so one that has been made can seem unstable, most of all where that element is among its competing phases.", "In an intermetallic compound, boride, carbide or silicide of a transition metal, the gap in r²SCAN can be too wide as well as too narrow."], "values": {"magnetic_order": "none", "kind_of_order_is_decided_in_this_method": true, "net_moment_μB_per_formula_unit": 0.0}, "structure": {"cell": {"a": 6.893, "b": 3.957, "c": 13.185, "beta": 99.64}, "sites": [["V", "1a", 0, 0, 0], ["V", "1a", 0.2397, 0, 0.7494], ["V", "1a", 0.4867, 0, 0.4854], ["V", "1a", 0.7526, 0, 0.2478], ["V", "1b", 0.2335, 0.5, 0.2458], ["V", "1b", 0.4777, 0.5, 0.9927], ["V", "1b", 0.7378, 0.5, 0.7443], ["V", "1b", 0.9878, 0.5, 0.4855], ["Co", "1a", 0.055, 0, 0.1846], ["Co", "1a", 0.2983, 0, 0.9332], ["Co", "1a", 0.8037, 0, 0.4268], ["Co", "1b", 0.2998, 0.5, 0.4257], ["Rh", "1a", 0.5494, 0, 0.6791], ["Rh", "1b", 0.0508, 0.5, 0.6807], ["Rh", "1b", 0.5537, 0.5, 0.1825], ["Rh", "1b", 0.8023, 0.5, 0.9341], ["Ge", "1a", 0.1169, 0, 0.3683], ["Ge", "1a", 0.3556, 0, 0.1178], ["Ge", "1a", 0.6028, 0, 0.8714], ["Ge", "1a", 0.8604, 0, 0.6076], ["Ge", "1b", 0.122, 0.5, 0.8728], ["Ge", "1b", 0.3583, 0.5, 0.6071], ["Ge", "1b", 0.6167, 0.5, 0.3727], ["Ge", "1b", 0.8774, 0.5, 0.1245]], "relaxed_in": "r²SCAN", "starting_structure": "a calculated one from the Open Quantum Materials Database"}, "ground_state": {"method": "r²SCAN", "program": "dft", "energy_above_hull_meV_per_atom": 38}, "notes_on_the_results": {"notes": ["No moments survive from a start with parallel spins."]}}